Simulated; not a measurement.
{"formula": "Mg2Ag8Ga", "space_group": "C2/m", "property": "plasma frequency and Fermi velocity", "method": {"name": "r²SCAN", "program": "The DFT code and BoltzTraP2 26.3.1", "known_error": "In our tests on 28 metals, its plasma frequencies missed the measured ones by 13% in the median and were mostly too high, most of all in the magnets Fe and FeSn, at 1.7 and 2.6 times the measured."}, "notes": ["BoltzTraP2 interpolated the bands from 6959 irreducible k-points. The sums over the Fermi surface are at 300 K, without spin–orbit coupling. The plasma frequency is Drude's, unscreened. All electrons are taken to have one mean free path λ, which isn't calculated. Correlations that make electrons heavier are left out."], "values": {"plasma_frequency_eV": 6.94, "rms_fermi_velocity_1e5_m_per_s": 11.0, "resistivity_times_mean_free_path_1e-16_ohm_m2": 11.7, "lowest_plasma_frequency_eV": 6.59, "highest_plasma_frequency_eV": 7.14, "resistivity_times_mean_free_path_along_best_axis_1e-16_ohm_m2": 11.0, "resistivity_times_mean_free_path_along_worst_axis_1e-16_ohm_m2": 13.0}, "structure": {"cell": {"a": 14.63, "b": 4.171, "c": 6.518, "beta": 106.61}, "sites": [["Mg", "4i", 0.2785, 0, 0.3525], ["Ag", "4i", 0.0923, 0, 0.445], ["Ag", "4i", 0.1777, 0, 0.9072], ["Ag", "4i", 0.3607, 0, 0.8183], ["Ag", "4i", 0.4582, 0, 0.273], ["Ga", "2a", 0, 0, 0]], "relaxed_in": "r²SCAN", "starting_structure": "a calculated one from the Alexandria database"}, "ground_state": {"method": "r²SCAN", "program": "dft", "energy_above_hull_meV_per_atom": 20, "magnetic_order": "none"}, "notes_on_the_results": {"notes": ["The plasma frequency is 7.14 eV along b, 7.06 at 31° from [101] and 6.59 at 13° from [10−1], with a root mean square of 6.94. On their own k-mesh, these sums have 0.26 states per eV and atom at the Fermi level.", "The resistivity times λ is 11.0 × 10⁻¹⁶ Ω m² along b, 11.3 at 22° from [101] and 13.0 at 21° from [10−1], with a harmonic mean of 11.7."]}, "run_times": {"this_property": ["r²SCAN single point with band energies, 20 runs (11 atoms, 240 k-points): from 15 s (bands at 121 k-points) to 31 s (bands at 773 k-points) on 16 vCPUs (AMD EPYC), summing to 8.1 min.", "BoltzTraP2, band interpolation and Boltzmann transport, 4 runs (11 atoms): from 11 s (6 bands, 338 irreducible k-points) to 42 s (7 bands, 2,471 irreducible k-points) on 4 vCPUs (AMD EPYC), summing to 85 s.", "BoltzTraP2, band interpolation and Boltzmann transport (11 atoms, 7 bands, 6,959 irreducible k-points): 2.0 min on 32 vCPUs (AMD EPYC).", "Together these used 3.3 vCPU-hours."]}}